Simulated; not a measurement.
{"formula": "Ni9ZnSi2", "space_group": "P4/mmm", "property": "relaxed structure and formation energy", "method": {"name": "r²SCAN", "program": "dft", "known_error": "On magnetic metals in our tests, it missed measured formation enthalpies by 0.08 eV per atom and volumes by 2% on average. Its competing phases and elements may have used any of our builds. Put on one zero, their energies agreed within 0.13 meV per atom in nine of ten, but about one magnetic run in fifty ended in another state."}, "notes": ["A learned potential took the relaxation's first steps, and DFT finished it. No distortion of lower symmetry was looked for, except any that an order of spins or orbitals brings, so the crystal may be unstable against one.", "The hull is built from a list of measured and predicted phases of these elements, in the same method. Most of those were relaxed by a learned potential and then loosely by DFT, which in a few left the potential's cell as it was.", "In our tests the cohesive energies of 22 transition metals missed by 0.4 eV per atom on average, and a compound carries its elements' errors in proportion.", "The states at the Fermi level are averaged over about 0.1 eV.", "A label such as Ni1 counts that element's sites, in the structure's order.", "The formation energy is relative to ferromagnetic fcc Ni, hcp Zn and diamond Si.", "Our list of phases has no other structure of this formula, so none was compared.", "r²SCAN can give a metal moments that are too large, or that the real one lacks, and can choose the wrong order."], "values": {"formation_energy_eV_per_atom": -0.325, "energy_above_hull_meV_per_atom": 9, "cohesive_energy_eV_per_atom": 4.72, "band_gap_eV": 0.0, "states_at_fermi_level_per_eV_per_atom": 0.6, "unenhanced_sommerfeld_coefficient_mJ_per_K2_per_mol_of_atoms": 1.42, "density_g_per_cm3": 8.47, "volume_Å3_per_atom": 10.61, "magnetic_order": "ferromagnetic", "kind_of_order_is_decided_in_this_method": true, "net_moment_μB_per_formula_unit": 2.24, "dimensions_of_bonding": 3, "is_polar": false, "nearest_neighbours_Å": {"Ni–Si": 2.41, "Ni–Ni": 2.44, "Ni–Zn": 2.47}, "neighbours": {"Ni1": "4 Zn at 2.47 Å and 8 Ni at 2.51 Å [cuboctahedron]", "Ni2": "8 Ni (4 at 2.44 and 4 at 2.47 Å) and 4 Si at 2.47 Å [cuboctahedron]", "Ni3": "8 Ni (4 at 2.44 and 4 at 2.45 Å) and 4 Si at 2.47 Å [cuboctahedron]", "Ni4": "2 Si at 2.41 Å, 8 Ni (2 at 2.45, 4 at 2.47 and 2 at 2.51 Å) and 2 Zn at 2.51 Å [cuboctahedron]", "Zn": "12 Ni (4 at 2.47 and 8 at 2.51 Å) [cuboctahedron]", "Si": "12 Ni (4 at 2.41 and 8 at 2.47 Å) [cuboctahedron]"}, "shortest_distances_of_other_pairs_Å": {"Zn–Si": 3.48, "Zn–Zn": 3.49, "Si–Si": 3.49}, "lowest_mixture_of_other_formulas": [{"formula": "Ni3Si", "space_group": "Pm-3m", "share_of_atoms": 0.667, "formation_energy_eV_per_atom": -0.437, "structure_is_from": "the Materials Project"}, {"formula": "NiZn", "space_group": "P4/mmm", "share_of_atoms": 0.167, "formation_energy_eV_per_atom": -0.254, "structure_is_from": "the Materials Project"}, {"formula": "Ni", "share_of_atoms": 0.167}], "energy_above_that_mixture_meV_per_atom": 9}, "structure": {"cell": {"a": 3.489, "c": 10.465}, "sites": [["Ni", "1a", 0, 0, 0], ["Ni", "2e", 0, 0.5, 0.5], ["Ni", "2g", 0, 0, 0.3371], ["Ni", "4i", 0, 0.5, 0.173], ["Zn", "1c", 0.5, 0.5, 0], ["Si", "2h", 0.5, 0.5, 0.3323]], "relaxed_in": "r²SCAN", "before_relaxation": {"source": "a calculated one, made by putting other elements into a structure from the Materials Project or the Crystallography Open Database and relaxing it with the learned potential PET-OMat", "space_group": "P4/mmm", "cell": {"a": 3.526, "c": 10.538}, "sites": [["Ni", "1a", 0, 0, 0], ["Ni", "2e", 0, 0.5, 0.5], ["Ni", "2g", 0, 0, 0.3373], ["Ni", "4i", 0, 0.5, 0.1736], ["Zn", "1c", 0.5, 0.5, 0], ["Si", "2h", 0.5, 0.5, 0.3322]]}}, "notes_on_the_results": {"notes": ["The relaxed crystal is itself among the listed phases, one from Alexandria."]}, "run_times": {"relaxation_and_ground_state": ["The learned potential PET-OMat, first guess at the structure, which DFT may not use (12 atoms): 7 s on 4 vCPUs (AMD EPYC).", "r²SCAN single point, 11 runs (12 atoms): from 7 s (384 k-points, light settings) to 23 s (384 k-points, spin-polarised, light settings) on 4 vCPUs (AMD EPYC), summing to 3.4 min.", "r²SCAN single point, 2 runs (12 atoms, spin-polarised): 11 s (384 k-points, light settings) and 13 s (726 k-points) on 16 vCPUs (AMD EPYC).", "r²SCAN relaxation (12 atoms, 288 k-points, spin-polarised, 5 steps): 15 s on 16 vCPUs (AMD EPYC).", "r²SCAN single point with band energies (12 atoms, 726 k-points, bands at 164 k-points, spin-polarised): 32 s on 16 vCPUs (AMD EPYC).", "Together these used 33 vCPU-minutes."]}}